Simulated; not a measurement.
{"formula": "Y5Bi", "space_group": "Cmmm", "property": "magnetic moments under pressure", "method": {"name": "r²SCAN, from cells of slightly less and more volume with the shape and atoms relaxed, at 0 K", "program": "dft", "known_error": "In our tests of r²SCAN on three strongly magnetic metals, the net moment's fall with pressure was within 12% of the measured one in two of them, but three times too small in YFe₂, and in 29 crystals whose d ln m/d ln V was 1 or more, another meta-GGA found no magnetic order in half, and typically differed by a factor of two in the rest."}, "notes": ["The values leave out spin–orbit coupling.", "The remaining notes are on the crystal's structure and ground state.", "r²SCAN can give a metal moments that are too large, or that the real one lacks, and can choose the wrong order."], "structure": {"cell": {"a": 4.859, "b": 15.384, "c": 4.986}, "sites": [["Y", "2a", 0, 0, 0], ["Y", "4i", 0, 0.3278, 0], ["Y", "4j", 0, 0.1613, 0.5], ["Bi", "2c", 0.5, 0, 0.5]], "relaxed_in": "r²SCAN", "starting_structure": "a calculated one from the Alexandria database"}, "values": {"log_moment_slope_with_log_volume": 0.75, "hydrostatic_bulk_modulus_GPa": 44.5}, "ground_state": {"method": "r²SCAN", "program": "dft", "energy_above_hull_meV_per_atom": 130, "magnetic_order": "ferromagnetic"}, "notes_on_the_results": {"notes": ["With 2% less and more volume (steps of 0.02 in ln V), and the shape and atoms relaxed, in the same magnetic order, the pressure changes by +0.92 and −0.86 GPa, which is a bulk modulus of 44.5 GPa. Each 1% of volume changes a by 0.34%, b by 0.29% and c by 0.37%.", "The integral of the spin density's size, which is 0.51 μB per atom, changes by −1.56% when squeezed and by +1.45% when stretched, so d ln m/d ln V is 0.75. The net moment changes by −0.024 and +0.017 μB per formula unit."]}, "run_times": {"this_property": ["r²SCAN relaxation in a fixed cell, 8 runs (6 atoms, 480 k-points, spin-polarised): from 18 s (1 step) to 48 s (2 steps) on 16 vCPUs (Intel Xeon), summing to 4.3 min."]}}